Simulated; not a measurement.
{"formula": "La3YSb2", "space_group": "Ibam", "property": "magnetic ground state among collinear orders", "method": {"name": "r²SCAN+rVV10", "program": "dft", "known_error": "On metals with no moment on V to Ni or in an f shell in our tests, it told rightly whether a magnet has a net moment or is an antiferromagnet in 4 of 7, gave moments to 7 of 18 that have no magnetic order, and made weak magnets' moments several times too large. Its competing phases and elements may have used any of our builds. Put on one zero, their energies agreed within 0.13 meV per atom in nine of ten, but about one magnetic run in fifty ended in another state."}, "notes": ["The moments are spins alone, and a site's is that within a sphere whose radius is about 0.4 of its atom's shortest bond.", "A label such as La1 counts that element's sites, in the structure's order.", "The values with spin–orbit coupling rest on a further run, with no atom moved and the spins started along c. All the others leave it out."], "caution": "Some of these results are doubtful; see the notes after them.", "structure": {"cell": {"a": 6.55, "b": 18.087, "c": 6.486}, "sites": [["La", "4a", 0, 0, 0.25], ["La", "8j", 0.2483, 0.1798, 0], ["Y", "4b", 0.5, 0, 0.25], ["Sb", "8j", 0.241, 0.3668, 0]], "relaxed_in": "r²SCAN+rVV10", "starting_structure": "a calculated one from the Alexandria database"}, "values": {"magnetic_order": "ferromagnetic", "kind_of_order_is_decided_in_this_method": false, "net_moment_μB_per_formula_unit": 1.4, "magnetisation_T": 0.085, "site_moments_μB": {"La1": 0.21, "La2": 0.22, "Y": -0.06}, "spin_polarisation_at_fermi_level_percent": -7, "with_spin_orbit": {"sizes_of_spin_moments_μB": {"La": 0.21}, "net_spin_moment_μB_per_formula_unit": 1.4}, "without_it_on_the_same_k_points": {"sizes_of_spin_moments_μB": {"La": 0.21}, "net_spin_moment_μB_per_formula_unit": 1.4}, "list_of_orders": [{"order": "parallel spins", "energy_meV_per_magnetic_atom": 0}, {"order": "parallel spins (0.2 μB on only 5/6 of the La)", "energy_meV_per_magnetic_atom": 1.1}, {"order": "parallel spins (0.2 μB on only 2/3 of the La)", "energy_meV_per_magnetic_atom": 2.3}, {"order": "spins opposed in half of the La1–La2 pairs at 3.98 Å", "energy_meV_per_magnetic_atom": 3.2}]}, "ground_state": {"method": "r²SCAN+rVV10", "program": "dft", "energy_above_hull_meV_per_atom": 30}, "notes_on_the_results": {"notes": ["By their coarse meshes of k-points, the list's energies can be several meV off.", "The polarisation is averaged over about 0.1 eV, and is negative since it favours the minority spin.", "The magnetic order is undecided, since the lowest states are too close to rank with confidence. One of them has a net moment of 1.0 μB per formula unit, and the values are for another. DFT often gives a metal weak moments that the real one lacks, so this one's may not be real.", "This is the lowest state found from 13 collinear starts. The list's distances and energies, per La, are from rougher runs with fewer k-points, on the structure relaxed from parallel spins. With the full k-points, and relaxed only where that promised a gain, the best other state lies 3.0 meV per La higher. The list leaves out further states, from +6.6 up."]}}